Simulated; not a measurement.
{"formula": "TiPtGa", "space_group": "P6_3/mmc", "property": "orbital make-up of the electronic states", "method": {"name": "r²SCAN, with Löwdin's projections of the states", "program": "our DFT code", "known_error": "In our tests on 61 crystals, our DFT code and VASP agreed within 0.05 eV on a centre and 1 point on a share nine times in ten, but another choice of orbitals often changes a share by 10 to 60% of itself, and typically moves a centre by 0.1 eV, or by 0.3 for an early metal's d and 0.7 for a metal's p."}, "notes": ["Our DFT code projects the states on free atoms' orbitals, made orthogonal by Löwdin's method, and our own script averages over energy, so counts and shares are approximate.", "A shell's centre is the mean energy of the middle 80% of its filled states, over all its element's atoms, and its marks are the means around their 10% and 90% points. Its count includes its share of the bonds, so a formally empty shell has one too.", "Energies are from the Fermi level, and states are counted down to −12 eV, or −17 for Ti 3d, Ga 4s and Ga 4p. A shell may have gaps between its marks, so its centre is a mean and needn't be a level. Weight in a distant band can pull a mark far out, and the centre too.", "Densities of states are of both spins, and are converged to about 5%, except beside narrow peaks and in dips. Those at the Fermi level are averaged over about 0.1 eV, so beside a steep edge they take in its tail.", "The rest of the states lies in shells that aren't named, such as most elements' outer s, or in no orbital, as between the atoms. Most metals' empty p shells aren't projected on, so their neighbours' counts and shares take in part of that weight.", "These states are calculated without spin–orbit coupling, which would split Pt 5d.", "The remaining notes are on the crystal's structure and ground state.", "A real form can lie above another if it is made at high pressure or temperature. DFT can also misrank two forms, as r²SCAN puts rutile above anatase, and hcp Co above bcc."], "caution": "The crystal's structure or ground state is in some doubt; see the notes after the results.", "structure": {"cell": {"a": 4.365, "c": 5.558}, "sites": [["Ti", "2a", 0, 0, 0], ["Pt", "2c", "1/3", "2/3", 0.25], ["Ga", "2d", "1/3", "2/3", 0.75]], "relaxed_in": "r²SCAN", "starting_structure": "a calculated one from the Materials Project"}, "values": {"filled_shells": {"Ti 3d": {"electrons_per_atom": 2.8, "centre_eV": -2.12, "lower_mark_eV": -5.7, "upper_mark_eV": -0.4}, "Pt 5d": {"electrons_per_atom": 8.9, "centre_eV": -4.14, "lower_mark_eV": -5.8, "upper_mark_eV": -2.4}, "Ga 4s": {"electrons_per_atom": 1.2, "centre_eV": -7.47, "lower_mark_eV": -9.6, "upper_mark_eV": -2.3}, "Ga 4p": {"electrons_per_atom": 2.5, "centre_eV": -3.73, "lower_mark_eV": -7.0, "upper_mark_eV": -0.8}}, "states_at_the_fermi_level_per_eV_per_atom": 0.43, "mean_states_per_eV_per_atom_in_ranges_from_the_fermi_level": {"−1.5 to 0 eV": 0.55, "−0.3 to 0 eV": 0.48, "0 to 0.3 eV": 0.6, "0 to 1.5 eV": 0.9}, "shares_at_the_fermi_level_percent": {"Ti 3d": 64, "Ga 4p": 15, "Pt 5d": 14, "Ga 4s": 1, "the rest": 6}, "states_at_the_fermi_level_per_eV_per_atom_of_its_element": {"Ti 3d": 0.82, "Pt 5d": 0.19, "Ga 4s": 0.017, "Ga 4p": 0.19}}, "ground_state": {"method": "r²SCAN", "program": "our DFT code", "energy_above_hull_meV_per_atom": 17, "magnetic_order": "antiferromagnetic"}, "notes_on_the_results": {"notes": ["Within 1.5 eV of the Fermi level the density of states, per eV and atom and averaged over about 0.1 eV, is highest (1.21) at +1.15 eV. Within 1.5 eV of the Fermi level it is lowest (0.41) at −0.05 eV.", "The remaining notes are on the crystal's structure and ground state.", "The crystal lies 17 meV per atom above another structure of this formula, one built by analogy with a form of HfPtGa, in space group P-62c.", "DFT often gives a metal weak moments that the real one lacks, so this one's may not be real.", "In its magnetic order, a distortion shifts atoms by up to 0.02 Å, which is averaged out in the structure that is given."]}, "run_times": {"this_property": ["Our DFT code, r²SCAN single point with density of states (12 atoms, 324 k-points, 1,734-point k-mesh for the density of states, spin-polarised): 28 s on 16 vCPUs (AMD EPYC)."]}}